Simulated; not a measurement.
{"formula": "YCo3ZnB", "space_group": "P6/mmm", "property": "relaxed structure and formation energy", "method": {"name": "r²SCAN", "program": "dft", "known_error": "On magnetic metals in our tests, it missed measured formation enthalpies by 0.08 eV per atom and volumes by 2% on average. Its competing phases and elements may have used any of our builds. Put on one zero, their energies agreed within 0.13 meV per atom in nine of ten, but about one magnetic run in fifty ended in another state."}, "notes": ["A learned potential took the relaxation's first steps, and DFT finished it. No distortion of lower symmetry was looked for, except any that an order of spins or orbitals brings, so the crystal may be unstable against one.", "The hull is built from a list of measured and predicted phases of these elements, in the same method. Most of those were relaxed by a learned potential and then loosely by DFT, which in a few left the potential's cell as it was.", "In our tests the cohesive energies of 22 transition metals missed by 0.4 eV per atom on average, and a compound carries its elements' errors in proportion.", "The states at the Fermi level are averaged over about 0.1 eV.", "A label such as Y1 counts that element's sites, in the structure's order.", "Our list of phases has no other structure of this formula, so none was compared.", "r²SCAN puts the magnetic metals Cr, Fe and Co too low in energy beside many of their compounds, so one that has been made can seem unstable, most of all where that element is among its competing phases. In our tests, the formation energies of CoSb, Co₂P, Zr₂Co, HfCo₂, FeGe, FeSi and Cr₃Si lay about 0.1 to 0.2 eV per atom above measured ones, but those of Pt's alloys with Cr or Fe (CrPt₃, FePt, FePt₃ and Fe₃Pt) lay about as far below.", "r²SCAN can give a metal moments that are too large, or that the real one lacks, and can choose the wrong order."], "caution": "Some of these results are doubtful; see the notes after them.", "values": {"formation_energy_eV_per_atom": -0.285, "energy_above_hull_meV_per_atom": 48, "cohesive_energy_eV_per_atom": 4.61, "band_gap_eV": 0.0, "states_at_fermi_level_per_eV_per_atom": 0.6, "unenhanced_sommerfeld_coefficient_mJ_per_K2_per_mol_of_atoms": 1.41, "density_g_per_cm3": 7.44, "volume_Å3_per_atom": 12.71, "magnetic_order": "ferromagnetic", "kind_of_order_is_decided_in_this_method": false, "net_moment_μB_per_formula_unit": 2.2, "dimensions_of_bonding": 3, "is_polar": false, "nearest_neighbours_Å": {"Co–B": 2.03, "Co–Zn": 2.49, "Y–Co": 2.9, "Y–Zn": 2.93}, "neighbours": {"Y1": "6 Zn at 2.93 Å, 12 Co at 3.24 Å and 2 Y at 3.42 Å", "Y2": "12 Co at 2.90 Å, 6 B at 2.93 Å and 2 Y at 3.42 Å", "Co": "2 B at 2.03 Å (93° apart), 2 Zn at 2.49 Å, 5 Co (4 at 2.54 and 1 at 2.80 Å) and 4 Y (2 at 2.90 and 2 at 3.24 Å)", "Zn": "6 Co at 2.49 Å, 3 Y at 2.93 Å and 3 Zn at 2.93 Å", "B": "6 Co at 2.03 Å and 3 Y at 2.93 Å [BCo₆Y₃ tricapped trigonal prism]"}, "lowest_mixture_of_other_formulas": [{"formula": "YCo2B2", "space_group": "I4/mmm", "share_of_atoms": 0.417, "formation_energy_eV_per_atom": -0.526, "structure_is_from": "the Materials Project"}, {"formula": "Co", "share_of_atoms": 0.333}, {"formula": "YZn2", "space_group": "Imma", "share_of_atoms": 0.25, "formation_energy_eV_per_atom": -0.453, "structure_is_by_analogy": true}], "energy_above_that_mixture_meV_per_atom": 48}, "structure": {"cell": {"a": 5.078, "c": 6.832}, "sites": [["Y", "1a", 0, 0, 0], ["Y", "1b", 0, 0, 0.5], ["Co", "6i", 0.5, 0, 0.2952], ["Zn", "2c", "1/3", "2/3", 0], ["B", "2d", "1/3", "2/3", 0.5]], "relaxed_in": "r²SCAN", "before_relaxation": {"source": "a calculated one, made by putting other elements into a structure from the Materials Project or the Crystallography Open Database and relaxing it with the learned potential PET-OMat", "space_group": "P6/mmm", "cell": {"a": 5.1, "c": 6.805}, "sites": [["Y", "1a", 0, 0, 0], ["Y", "1b", 0, 0, 0.5], ["Co", "6i", 0.5, 0, 0.2974], ["Zn", "2c", "1/3", "2/3", 0], ["B", "2d", "1/3", "2/3", 0.5]]}}, "notes_on_the_results": {"notes": ["The formation energy is relative to hcp Y (ferromagnetic in r²SCAN, unlike the real metal; the moments lower that metal by about 40 meV per Y atom), ferromagnetic fcc Co (lower in r²SCAN than its usual form), hcp Zn and α-rhombohedral B.", "The magnetic order is undecided, since the lowest states are too close to rank with confidence."]}, "run_times": {"relaxation_and_ground_state": ["r²SCAN single point, 10 runs (12 atoms): from 9 s (245 k-points, light settings) to 65 s (245 k-points, spin-polarised, light settings) on 4 vCPUs (AMD EPYC), summing to 3.7 min.", "r²SCAN single point, 9 runs (spin-polarised): from 12 s (12 atoms, 800 k-points) to 39 s (24 atoms, 144 k-points, light settings) on 16 vCPUs (AMD EPYC), summing to 3.7 min.", "r²SCAN relaxation, 6 runs (spin-polarised): from 20 s (12 atoms, 384 k-points, 7 steps) to 53 s (24 atoms, 400 k-points, 4 steps) on 16 vCPUs (AMD EPYC), summing to 3.2 min.", "r²SCAN single point with band energies (12 atoms, 800 k-points, bands at 146 k-points, spin-polarised): 20 s on 16 vCPUs (AMD EPYC).", "Together these used 2.2 vCPU-hours."]}}